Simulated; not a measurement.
{"material": "Fm-3m GdSb(100) on P-6m2 MoP(10-10)", "family": "joints between two conductors", "design": {"substrate": "MoP", "film": "GdSb", "fit": 1}, "method": "One abrupt interface between two stoichiometric slabs in vacuum, at 0 K, with the film strained to the substrate. Indices are on the axes of each space group's standard setting. Each crystal was relaxed beforehand in r²SCAN+rVV10 in VASP. The learned potential PET-MAD ranked its faces and endings, and with D3 chose the arrangement, and but for magnetic metals and some other magnets set the film's thinning and inner displacements and each slab's far face, which DFT holds as they are. r²SCAN+rVV10 in our DFT code (PAW, 480 eV, dipole correction) relaxed up to 6 Å on each side of the interface, and the same atoms of each slab alone, for up to three pairs of endings. The values are those of the pair with the highest work of separation less the cost of its two cuts, which is the potential's less what the bare slabs gain in DFT.", "check_against_measurements": {"summary": "The works were compared with published values for 30 pairs. The 6 pairs of solid elements, whose values rest on estimated surface energies, were 0.27 J/m² off (root mean square), but the 24 of a metal on a carbide, nitride or boride, mostly measured as liquid drops and then raised by 28% (the median by which the solid metals' calculated surface energies exceed their liquids' measured surface tensions), were 1.3 J/m² too high on average, and their differences hardly beat predicting none (1.15 against 1.26 J/m²). The work functions of 41 faces, nearly all of elements, were 0.31 eV off, and 0.11 eV too low on average. Works between other compounds, and the distance, are unchecked. About a fifth of the library was added after this comparison: most of its magnets, ordered alloys and semimetals, every crystal of over 24 atoms, and those with Pr, Nd or a noble gas.", "properties": {"work of separation": {"bar": "missed, with an error in a change of 1.18 J/m², against a bar of 0.45 and 1.44 for predicting no change", "least_change_taken_as_resolved": "1.45 J/m²"}, "contact potential": {"bar": "missed, with an error in a change of 0.41 eV, against a bar of 0.30 and 0.82 for predicting no change", "least_change_taken_as_resolved": "0.45 eV"}}}, "known_limit": "Where our DFT code holds a lanthanide's 4f shell in the core, it uses pslibrary's PAW files with an added f projector. That projector was set by agreement with VASP, so a repeat in VASP isn't wholly independent.", "warnings": ["The 4f electrons of Gd are held in the core, as for a trivalent atom, by pslibrary's PAW files with an added f projector that was set by agreement with VASP.", "Nothing tests how far the two crystals would react in time, or whether this interface could be grown. Other faces, endings or oxygen contents can give very different values."], "caution": "Some of these results are doubtful; see the notes after them.", "substrate": {"formula": "MoP", "space_group": "P-6m2", "lattice_lengths_A": [3.229, 3.229, 3.18], "face": "(10-10)", "cells_in_the_ending": 1, "outer_planes_before_relaxing": "P, Mo at 0.9 Å, P at 2.8 Å", "on_the_relaxed_bare_face": "each element's outermost atom lies at a depth of 0.0 Å for P and 1.0 Å for Mo", "bare_work_function_eV": 5.42}, "film": {"formula": "GdSb", "space_group": "Fm-3m", "lattice_lengths_A": [6.228, 6.228, 6.228], "face": "(100)", "cells_in_the_ending": 1, "outer_planes_before_relaxing": "GdSb, GdSb at 3.1 Å", "on_the_relaxed_bare_face": "each element's outermost atom lies at a depth of 0.0 Å for Sb and 0.2 Å for Gd", "note": "The lattice lengths are the unstrained crystal's, and the bare levels the strained film's.", "bare_work_function_eV": 4.1}, "fit": "1 cell of GdSb(100) on 2 of MoP(10-10), with [01-1] along [1-213], in 20.5 Å² and 28 atoms; the film is strained by +3.7% and +2.1% in the plane and −0.7% along its normal", "values": {"work_of_separation_J_per_m2": 1.53, "shortest_distance_across_A": 3.08, "contact_potential_eV": -1.32}, "standard_errors": {}, "definitions": {"work_of_separation_J_per_m2": "The energy to part the interface into two relaxed slabs, with the film still strained.", "shortest_distance_across_A": "The shortest distance between an atom of the substrate and one of the film.", "contact_potential_eV": "The film's work function less the substrate's, on the bare faces that join."}, "search": ["the learned potential PET-MAD, with D3's dispersion, relaxed 32 placings, and has a work of separation of 1.63 J/m² for this one", "MoP ends, before relaxing and in one cell of its face, in P, Mo at 0.9 Å, P at 2.8 Å", "GdSb ends, before relaxing and in one cell of its face, in GdSb, GdSb at 3.1 Å", "the potential has no spin, and was given Y in place of Gd"], "other_endings": [], "bonding": "shortest distance across 3.08 Å (Gd–P, the film's atom first); contacts within 1.17 times their covalent radii and 0.7 Å of both atoms' shortest: Gd–P 19.5 per nm² at 3.08–3.10 Å, Gd–Mo 4.9 per nm² at 3.12 Å, Sb–Mo 4.9 per nm² at 3.14 Å", "structure": {"cell_A": [[3.18, 3.229, 0.0], [-3.18, 3.229, 0.0], [0.0, 0.0, 38.4]], "symbols": "Mo P Mo P Mo P Mo P Mo P Mo P Mo P Mo P Mo P Mo P Gd Sb Gd Sb Gd Sb Gd Sb", "substrate_atoms": 20, "positions_from_the_learned_potential_A": [[-0.0, 3.23, 7.6], [-1.59, 4.84, 8.3], [-0.0, 1.61, 10.21], [-1.59, 3.23, 11.13], [0.0, 3.23, 13.0], [1.59, 1.61, 13.93], [0.0, 1.62, 15.78], [-1.6, 3.23, 16.7], [-0.0, 6.46, 18.54], [1.59, 1.62, 19.54], [-0.0, 6.46, 7.6], [1.59, 4.84, 8.3], [-0.0, 4.84, 10.21], [1.59, 3.23, 11.13], [0.0, 6.46, 13.0], [-1.59, 1.61, 13.93], [0.0, 4.84, 15.78], [1.6, 3.23, 16.7], [0.0, 3.23, 18.51], [1.59, 4.84, 19.54], [-0.02, 3.27, 30.58], [-0.02, 0.04, 30.8], [-0.01, 0.04, 27.68], [-0.01, 3.27, 27.62], [-0.02, 3.27, 24.53], [-0.02, 0.05, 24.64], [-0.01, 0.03, 21.6], [-0.01, 3.25, 21.54]], "relaxed_positions_A": [[-0.0, 3.23, 7.6], [-1.59, 4.84, 8.3], [-0.0, 1.61, 10.21], [-1.59, 3.23, 11.13], [0.0, 3.23, 13.0], [1.59, 1.61, 13.93], [-0.0, 1.62, 15.79], [-1.59, 3.23, 16.71], [-0.0, 6.46, 18.54], [1.59, 1.62, 19.57], [-0.0, 6.46, 7.6], [1.59, 4.84, 8.3], [-0.0, 4.84, 10.21], [1.59, 3.23, 11.13], [0.0, 6.46, 13.0], [-1.59, 1.61, 13.93], [-0.0, 4.84, 15.79], [1.59, 3.23, 16.71], [-0.0, 3.23, 18.54], [1.59, 4.85, 19.57], [-0.01, 3.25, 30.77], [-0.01, 0.02, 30.99], [-0.01, 0.02, 27.88], [-0.01, 3.26, 27.81], [-0.01, 3.25, 24.73], [-0.01, 0.02, 24.78], [-0.0, 0.02, 21.67], [-0.0, 3.24, 21.68]], "largest_force_eV_per_A": 0.036}, "notes_on_the_results": {"warnings": ["GdSb has few states at its Fermi level, which its faces, strain or doping can therefore move, and it's calculated without spin–orbit coupling."]}, "run_times": ["structure search with the learned potential PET-MAD and D3 (28 atoms): 72 s on 16 vCPUs (Intel Xeon).", "r²SCAN+rVV10 relaxation of a slab in our DFT code, 2 runs (8 to 28 atoms): 28 to 111 s each on 16 vCPUs (Intel Xeon).", "r²SCAN+rVV10 single point of a slab in our DFT code, 2 runs (8 to 28 atoms): 51 to 269 s each on 16 vCPUs (Intel Xeon).", "r²SCAN+rVV10 relaxation of a slab in our DFT code (20 atoms): 33 s on 16 vCPUs (Intel Xeon).", "r²SCAN+rVV10 single point of a slab in our DFT code (20 atoms): 59 s on 16 vCPUs (Intel Xeon)."]}